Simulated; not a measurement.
{"formula": "ZrNiPdZn", "space_group": "F-43m", "property": "plasma frequency and Fermi velocity", "method": {"name": "r²SCAN", "program": "The DFT code and BoltzTraP2 26.3.1", "known_error": "In our tests on 28 metals, its plasma frequencies missed the measured ones by 13% in the median and were mostly too high, most of all in the magnets Fe and FeSn, at 1.7 and 2.6 times the measured."}, "notes": ["BoltzTraP2 interpolated the bands from 120 irreducible k-points. The sums over the Fermi surface are at 300 K, without spin–orbit coupling. The plasma frequency is Drude's, unscreened. All electrons are taken to have one mean free path λ, which isn't calculated. Correlations that make electrons heavier are left out."], "structure": {"cell": {"a": 6.236}, "sites": [["Zr", "4a", 0, 0, 0], ["Ni", "4c", 0.25, 0.25, 0.25], ["Pd", "4d", 0.75, 0.75, 0.75], ["Zn", "4b", 0.5, 0.5, 0.5]], "relaxed_in": "r²SCAN", "starting_structure": "a calculated one from the Open Quantum Materials Database"}, "values": {"plasma_frequency_eV": 5.03, "rms_fermi_velocity_1e5_m_per_s": 4.88, "resistivity_times_mean_free_path_1e-16_ohm_m2": 9.88}, "ground_state": {"method": "r²SCAN", "program": "dft", "energy_above_hull_meV_per_atom": 71, "magnetic_order": "none"}, "notes_on_the_results": {"notes": ["On their own k-mesh, these sums have 0.62 states per eV and atom at the Fermi level."]}, "run_times": {"this_property": ["r²SCAN single point with band energies, 3 runs (4 atoms, 9×9×9 k-mesh): from 8 s (bands at 56 k-points) to 18 s (bands at 320 k-points) on 4 vCPUs (AMD EPYC), summing to 38 s.", "BoltzTraP2, band interpolation and Boltzmann transport, 2 runs (4 atoms, 4 bands): 7 s (56 irreducible k-points) and 7 s (120 irreducible k-points) on 4 vCPUs (Intel Xeon).", "Together these used 3.5 vCPU-minutes."]}}